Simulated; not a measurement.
{"formula": "C10H8CdCl2N2", "space_group": "Pban", "property": "Seebeck coefficient against doping and temperature", "of": {"carriers": "electrons"}, "method": {"name": "Boltzmann equation at a constant relaxation time, on r²SCAN's bands with spin–orbit coupling and without rVV10", "program": "The DFT code and BoltzTraP2 26.3.1", "known_error": "In our only tests with gaps over 1 eV in r²SCAN, on three oxides and TiCoSb, whose gaps reach 2.2 eV, it fell short of all 14 measured coefficients, typically by a third. Our checks add no k-points between the lines that a note describes, so a value can occasionally be off by several times what they show, above all where many bands cross near an edge, as in a supercell."}, "notes": ["Each mass is that of one parabolic band with as many electrons and the same conductivity or Seebeck coefficient.", "While one sign of carrier conducts, the coefficient depends on how the relaxation time changes with energy, and not on its length. The second set of values has scattering in proportion to the density of states, which in doped crystals missed measurements by more, nearly always falling short, and sometimes had the wrong sign.", "The highest power factor is sought among the dopings of 10¹⁷ to 10²¹ per cm³ that give the coefficient the carriers' own sign, and leave the Fermi level within 0.5 eV of the gap.", "Doping only moves the Fermi level in the static crystal's bands, which is crude at 10²¹ per cm³. Phonon drag and polarons are left out, and whether the crystal can be so doped or so heated isn't calculated.", "The remaining notes are on the crystal's structure and ground state.", "The gap in r²SCAN+rVV10 is typically 20 to 30% too narrow, by our tests."], "caution": "Some of these results are doubtful; see the notes after them.", "values": {"net_doping_per_cm3": [1e+18, 1e+19, 1e+20, 1e+21], "seebeck_coefficient_microvolt_per_K": {"300 K": [-696, -498, -300, -100], "600 K": [-737, -539, -340, -134], "900 K": [-755, -556, -357, -150]}, "seebeck_coefficient_with_scattering_by_density_of_states_microvolt_per_K": {"300 K": [-702, -504, -311, -132], "600 K": [-766, -567, -369, -164], "900 K": [-782, -583, -384, -176]}, "seebeck_coefficient_by_axis_microvolt_per_K": {"a": {"300 K": [-609, -411, -211, -3], "600 K": [-656, -457, -257, -51], "900 K": [-683, -484, -285, -81]}, "b": {"300 K": [null, null, null, null], "600 K": [null, null, null, null], "900 K": [null, null, null, null]}, "c": {"300 K": [-707, -509, -310, -104], "600 K": [-742, -544, -344, -137], "900 K": [-758, -559, -360, -152]}}, "conductivity_over_relaxation_time_1e18_per_ohm_m_s": {"300 K": [0.0051, 0.051, 0.5, 4.6], "600 K": [0.0046, 0.046, 0.46, 4.4], "900 K": [0.0043, 0.043, 0.43, 4.1]}, "conductivity_over_relaxation_time_by_axis_1e18_per_ohm_m_s": {"a": {"300 K": [0.0013, 0.013, 0.11, 0.43], "600 K": [0.00058, 0.0058, 0.055, 0.3], "900 K": [0.00038, 0.0038, 0.036, 0.24]}, "b": {"300 K": [null, null, null, null], "600 K": [null, null, null, null], "900 K": [null, null, null, null]}, "c": {"300 K": [0.014, 0.14, 1.4, 13], "600 K": [0.013, 0.13, 1.3, 13], "900 K": [0.012, 0.12, 1.2, 12]}}, "fermi_level_above_the_conduction_band_bottom_eV": {"300 K": [-0.15, -0.09, -0.03, 0.06], "600 K": [-0.35, -0.23, -0.1, 0.04], "900 K": [-0.55, -0.37, -0.19, 0.02]}, "conductivity_mass_in_electron_masses": {"300 K": [5.5, 5.5, 5.6, 6.1], "600 K": [6.1, 6.1, 6.1, 6.5], "900 K": [6.5, 6.5, 6.6, 6.9]}, "seebeck_mass_in_electron_masses": {"300 K": [4.8, 4.8, 4.7, 3.6], "600 K": [3.3, 3.3, 3.2, 2.6], "900 K": [2.5, 2.5, 2.5, 2.0]}, "highest_power_factor_over_relaxation_time_1e10_W_per_m_K2_s": {"300 K": 6.4, "600 K": 8.8, "900 K": 9.9}, "doping_at_that_power_factor_per_cm3": {"300 K": 4e+20, "600 K": 6e+20, "900 K": 7e+20}, "seebeck_coefficient_at_that_power_factor_microvolt_per_K": {"300 K": -181, "600 K": -187, "900 K": -190}, "gap_of_these_bands_eV": 3.04}, "structure": {"origin_choice": 2, "cell": {"a": 11.729, "b": 12.008, "c": 3.721}, "sites": [["N", "4g", 0.0506, 0.25, 0], ["H", "8m", 0.0429, 0.0869, 0.1677], ["H", "8m", 0.1686, 0.5783, 0.1708], ["Cd", "2a", 0.25, 0.25, 0], ["C", "4g", 0.6872, 0.25, 0], ["C", "8m", 0.0079, 0.6585, 0.0904], ["C", "8m", 0.1258, 0.6545, 0.0914], ["Cl", "4j", 0.25, 0.094, 0.5]], "relaxed_in": "r²SCAN+rVV10", "starting_structure": "a measured one from the Crystallography Open Database"}, "ground_state": {"method": "r²SCAN+rVV10", "program": "dft", "energy_above_hull_meV_per_atom": 189, "magnetic_order": "none"}, "notes_on_the_results": {"notes": ["The electrons are so heavy that they may hop rather than move in bands, which the calculation assumes.", "The bands have a gap of 3.04 eV, against a gap of 3.05 eV without spin–orbit coupling.", "The sums count the calculated bands' states within 1.2 eV of the band edges, with BoltzTraP2's limit on the Fermi function's argument (fd._FD_XMAX) set to 60. For the second set, our script finds the mean squared velocity at each energy in bins of 0.005 meV, on up to eight randomly shifted k-meshes.", "BoltzTraP2 interpolated the bands from 147 k-points that symmetry leaves distinct, and misses further points near the edges by about 2 meV. The crystal's lattice planes lie up to 12.0 Å apart, so each k-point near a band edge was put on a line of 12 across the zone, at right angles to those planes. As a check, the sums were repeated with lines of half as many, and with a Fourier series that is smoother from one line to the next, each time with other random shifts. That changes the given tables of Seebeck coefficients and conductivities by 3% or less, with a coefficient's size taken as at least 86 μV/K and at most 500. Any that it changes by over 5%, or doesn't give, is null, as is an axis's coefficient wherever its conductivity is. So is any mass or power factor that rests on one, or itself changes by over 10%, or whose best doping isn't settled.", "The values without an axis are for grains of all orientations side by side. It can conduct under 5% as well along a and along b as it does at best, so the coefficient there is of little use."]}, "run_times": {"this_property": ["r²SCAN single point (46 atoms, 20 k-points): 20 s on 4 vCPUs (AMD EPYC).", "r²SCAN single point (46 atoms, 90 k-points): 13 s on 16 vCPUs (AMD EPYC).", "r²SCAN single point with band energies, 2 runs (46 atoms, 20 k-points): 6 s (bands at 8 k-points) and 17 s (bands at 59 k-points) on 16 vCPUs (AMD EPYC).", "r²SCAN+SOC single point with band energies, 3 runs (46 atoms, 20 k-points): from 17 s (bands at 24 k-points) to 69 s (bands at 69 k-points) on 16 vCPUs, summing to 1.8 min.", "r²SCAN+SOC single point with band energies (46 atoms, 20 k-points, bands at 95 k-points): 5.5 min on 16 vCPUs (Intel Xeon).", "BoltzTraP2, band interpolation and Boltzmann transport, 3 runs (46 atoms, 22 bands): from 15 s to 17 s (both of those: 147 irreducible k-points) on 4 vCPUs (AMD EPYC), summing to 48 s.", "Together these used 2.2 vCPU-hours."]}}